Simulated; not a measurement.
{"formula": "SrPdCuAs2", "space_group": "P4/nmm", "property": "electric field gradients and quadrupole couplings", "method": {"name": "r²SCAN", "program": "dft", "known_error": "In our tests on 74 crystals, 83 quadrupole couplings of various elements lay typically 10% from the measured ones, and within 25% four times in five, though small ones can be far off."}, "notes": ["The gradients are for atoms at rest. Vzz is the tensor's principal value of largest size. A coupling is the size of eQVzz/h, for the isotope's tabulated quadrupole moment Q (Stone, IAEA, INDC(NDS)-0833, 2021). A site's number counts its element's sites in the structure's order."], "caution": "Some of these results are doubtful; see the notes after them.", "structure": {"origin_choice": 2, "cell": {"a": 4.371, "c": 10.187}, "sites": [["Sr", "2c", 0.25, 0.25, 0.2465], ["Pd", "2c", 0.25, 0.25, 0.6236], ["Cu", "2a", 0.75, 0.25, 0], ["As", "2b", 0.75, 0.25, 0.5], ["As", "2c", 0.25, 0.25, 0.8734]], "relaxed_in": "r²SCAN", "starting_structure": "a calculated one from the Open Quantum Materials Database"}, "values": {"sites": {"Sr": {"Vzz_1e21_V_per_m2": 1.91, "asymmetry": 0.0, "isotope": "87Sr", "quadrupole_coupling_size_MHz": 14.1, "highest_NQR_line_MHz": 2.35}, "Pd": {"Vzz_1e21_V_per_m2": null}, "Cu": {"Vzz_1e21_V_per_m2": 0.49, "asymmetry": 0.0, "Vzz_axis": "along c", "isotope": "63Cu", "quadrupole_coupling_size_MHz": 2.61, "highest_NQR_line_MHz": 1.3}, "As1": {"Vzz_1e21_V_per_m2": -13.9, "asymmetry": 0.0, "isotope": "75As", "quadrupole_coupling_size_MHz": 105, "highest_NQR_line_MHz": 52.3}, "As2": {"Vzz_1e21_V_per_m2": 1.04, "asymmetry": 0.0, "isotope": "75As", "quadrupole_coupling_size_MHz": 7.79, "highest_NQR_line_MHz": 3.89}}}, "ground_state": {"method": "r²SCAN", "program": "dft", "energy_above_hull_meV_per_atom": 12, "magnetic_order": "none"}, "notes_on_the_results": {"notes": ["In 10²¹ V/m², Vzz comes out as −4.45 (asymmetry 0.00) at Pd. That isn't given as a value, since it's what is left of large parts that cancel, on which our codes have disagreed.", "By Löwdin's projections, Cu's d orbitals hold 9.74 electrons, and dxy + dx²−y² − (dxz + dyz)/2 − dz² is +0.01, with z along the axis of Vzz. These counts move charge from anions to cations, so they compare only between sites with like neighbours, and to about 0.03 electron. A positive imbalance makes Vzz more positive, but uneven p orbitals, which aren't counted, often outweigh it.", "At Sr, As1 and As2, a coarser mesh of k-points may change the gradient by up to a quarter, or by 0.04 × 10²¹ V/m² where it is small."]}, "run_times": {"this_property": ["r²SCAN single point with electric field gradients (10 atoms, 2,028 k-points): 18 s on 16 vCPUs (AMD EPYC).", "r²SCAN single point with electric field gradients (10 atoms, 968 k-points): 31 s on 4 vCPUs (AMD EPYC).", "r²SCAN single point (10 atoms, 432 k-points): 29 s on 4 vCPUs (AMD EPYC).", "Together these used 8.8 vCPU-minutes."]}}